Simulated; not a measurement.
{"formula": "Tb2S3", "space_group": "Pnma", "property": "vacancy", "of": {"defect": "S vacancy", "site": ["S", "4c", 0.2724, 0.25, 0.1961], "charge": 0}, "method": {"name": "r²SCAN supercell, relaxed in a fixed cell", "program": "our DFT code", "known_error": "In 25 pure metals the vacancy's energy was 0.3 eV from the measured one on average and up to 1.1 eV off, and five vacancies other than O's in compounds with a gap were 0.2 to 1.1 eV too low; no alloy or metallic compound was checked, and of magnetic compounds only two oxides, whose O vacancies were 0.3 and 0.9 eV too high."}, "notes": ["It is in a supercell of 60 atoms that repeats every 10.5 Å.", "The 4f electrons of Tb are held in the core, so a vacancy's electrons or holes can't change their number here. If they do in the real crystal, the vacancy takes less energy.", "In the compound the chemical potential of S is at most its element's, and wherever it is lower, the vacancy costs less by as much.", "This functional tends to spread electrons that may really be localised, with a distortion and a deep level, and no starting structure was made to localise a single one.", "Only the neutral defect was calculated, though in a crystal with a gap a charged one may cost less.", "An element's sites are numbered in the order in which the structure lists them.", "The remaining notes are on the crystal's structure and ground state.", "Tb is calculated as trivalent, with its 4f electrons held in the core, so their moment and levels are left out. Its PAW file is pslibrary's, regenerated with an added f projector that was set by agreement with VASP."], "caution": "Some of these results are doubtful; see the notes after them.", "structure": {"cell": {"a": 10.676, "b": 3.886, "c": 10.503}, "sites": [["Tb", "4c", 0.01, 0.25, 0.1866], ["Tb", "4c", 0.1919, 0.25, 0.504], ["S", "4c", 0.1193, 0.25, 0.9444], ["S", "4c", 0.2724, 0.25, 0.1961], ["S", "4c", 0.454, 0.25, 0.8731]], "relaxed_in": "r²SCAN", "starting_structure": "a calculated one from the Materials Project"}, "values": {"formation_energy_with_its_atom_put_in_its_element_eV": 2.21, "the_same_with_no_atom_moved_eV": 3.59, "element_as": "orthorhombic S₈ (space group Fddd)", "change_of_net_moment_without_4f_moments_muB": 0.0}, "ground_state": {"method": "r²SCAN", "program": "our DFT code", "energy_above_hull_meV_per_atom": 0, "magnetic_order_without_4f_moments": "none"}, "notes_on_the_results": {"notes": ["Of the sites that DFT relaxed, the cheapest is S2.", "Relaxing moves the nearest atoms: 5 Tb by 0.16 to 0.26 Å outwards; 1 S by 0.48 Å inwards.", "The crystal's gap in r²SCAN is 0.88 eV, and the vacancy leaves 2.0 electrons in the conduction band or near it. Electrons or holes crowd the band of so small a cell, and an estimate of that, 0.94 eV, has been taken off the energy. Even so, the vacancy's energy can lie 0.5 eV from a lone one's.", "A learned potential (PET-OMat) gave DFT its first guesses, and found no other low minimum by pushing the atoms around this vacancy. From the undistorted crystal, DFT reached the same energy. Also relaxed: S1, 0.43 eV higher (its largest move is S's 0.75 Å and its highest filled level lies about 1.4 eV above the valence band). A further site was relaxed only with that potential, which puts S3 higher, though it can misrank them.", "The remaining notes are on the crystal's structure and ground state.", "At its size, the gap in r²SCAN is typically 20 to 40% too narrow, by our tests, and can be under half the real one."]}, "run_times": {"this_property": ["The learned potential PET-OMat, relaxations of a supercell with a vacancy (59 atoms, 3 defect positions): 45 s on 16 vCPUs (AMD EPYC).", "Our DFT code, r²SCAN relaxation in a fixed cell, 5 runs (8 k-points): from 25 s (59 atoms, 7 steps) to 38 s (59 atoms, 10 steps) on 16 vCPUs (AMD EPYC), summing to 2.5 min.", "Our DFT code, r²SCAN single point, 12 runs: from 10 s (20 atoms, 108 k-points) to 55 s (59 atoms, 8 k-points, spin-polarised) on 16 vCPUs (AMD EPYC), summing to 6.9 min.", "Our DFT code, r²SCAN single point (20 atoms, 24 k-points): 10 s on 4 vCPUs (AMD EPYC).", "Together these used 2.7 vCPU-hours.", "Its runs, timed or not, include those on the perfect crystal, but not any shared ones behind its element's energy."]}}